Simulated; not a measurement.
{"formula": "Ti2NbSi", "space_group": "Cmcm", "property": "electric field gradients and quadrupole couplings", "method": {"name": "r²SCAN", "program": "dft", "known_error": "In our tests on 74 crystals, 83 quadrupole couplings of various elements lay typically 10% from the measured ones, and within 25% four times in five, though small ones can be far off."}, "notes": ["The gradients are for atoms at rest. Vzz is the tensor's principal value of largest size. A coupling is the size of eQVzz/h, for the isotope's tabulated quadrupole moment Q (Stone, IAEA, INDC(NDS)-0833, 2021)."], "caution": "Some of these results are doubtful; see the notes after them.", "structure": {"cell": {"a": 3.443, "b": 9.725, "c": 7.793}, "sites": [["Ti", "8f", 0, 0.1356, 0.0404], ["Nb", "4c", 0, 0.4427, 0.25], ["Si", "4c", 0, 0.7327, 0.25]], "relaxed_in": "r²SCAN", "starting_structure": "a calculated one from the Alexandria database"}, "values": {"sites": {"Ti": {"Vzz_1e21_V_per_m2": -1.61, "asymmetry": 0.05, "isotope": "49Ti", "quadrupole_coupling_size_MHz": 9.59, "highest_NQR_line_MHz": 2.05}, "Nb": {"Vzz_1e21_V_per_m2": -6.74, "asymmetry": 0.9, "Vzz_axis": "along a", "isotope": "93Nb", "quadrupole_coupling_size_MHz": 52.1, "highest_NQR_line_MHz": 8.09}, "Si": {"Vzz_1e21_V_per_m2": -1.09, "asymmetry": 0.62}}}, "ground_state": {"method": "r²SCAN", "program": "dft", "energy_above_hull_meV_per_atom": 26, "magnetic_order": "none"}, "notes_on_the_results": {"notes": ["By Löwdin's projections, Nb's d orbitals hold 4.47 electrons, and dxy + dx²−y² − (dxz + dyz)/2 − dz² is −0.15, with z along the axis of Vzz. These counts move charge from anions to cations, so they compare only between sites with like neighbours, and to about 0.03 electron. A positive imbalance makes Vzz more positive, but uneven p orbitals, which aren't counted, often outweigh it.", "At Ti and Si, a coarser mesh of k-points may change the gradient by up to a quarter, or by 0.04 × 10²¹ V/m² where it is small.", "Where the asymmetry is near 1, Vzz's sign and axis say little."]}, "run_times": {"this_property": ["r²SCAN single point with electric field gradients, 2 runs (8 atoms): 11 s (1,500 k-points) and 16 s (3,456 k-points) on 16 vCPUs (AMD EPYC).", "r²SCAN single point (8 atoms, 750 k-points): 30 s on 4 vCPUs (AMD EPYC).", "Together these used 9.2 vCPU-minutes."]}}